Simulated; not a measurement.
{"material": "amorphous La₀.₈Zr₀.₂O₁.₁₆N₀.₂₉ on 4H-SiC", "family": "amorphous insulators on GaN and silicon carbide", "design": {"channel": "4H-SiC", "host": "La", "guest": "Zr", "share": 0.2, "nitrogen": 0.2}, "what": "one cell of amorphous La₀.₈Zr₀.₂O₁.₁₆N₀.₂₉", "formula": "La32Zr8N12O46", "method": "Quenched from the melt with the learned potential PET-MAD, which also gave the vibrations, and relaxed with its cell in r²SCAN (our DFT code). The gap with vibrations is from one snapshot, so its difference from the gap at rest is noisy. A gap is at Γ. It passes over one filled level for every 20 anions, and up to as many empty ones that are spread over fewer than ten atoms. The optical permittivity is from r²SCAN in VASP.", "check_against_measurements": {"summary": "Barriers for holes were compared with 18 photoemission values from three groups, mostly of simple oxides on GaN. A change of insulator within one group's values was 0.63 eV off, against 1.03 eV for predicting no change, but among the metal oxides alone it was hardly better than predicting no change. Barriers for electrons failed the same check (1.6 eV off, no better than no change), and oxynitrides, the interface's own dipole and the other properties are unchecked.", "properties": {"barrier for holes": {"bar": "missed, with an error in a change of 0.63 eV, where 0.5 was allowed and predicting no change gives 1.03", "least_change_taken_as_resolved": "0.65 eV"}}, "failed": {"barrier for electrons": "an error in a change of 1.63 eV, against a bar of 0.50 and 1.60 for predicting no change"}}, "known_limit": "Against 12 measured cases on GaN and SiC, ten of this method's conduction edges were within about 0.8 eV, as often high as low. MgO's was about 3 eV too low, and that of an oxide of Al and Ti 1.5 eV too high. So a change in the barrier for electrons between insulators was no better than predicting none.", "caveats": ["By our own rule, a cell is partly crystallised if its cations' strongest Bragg peak is over half a perfect crystal's. Glassy ones have 0.15 to 0.4 of it, and some lie between.", "The hybrid's gaps of these glasses can miss those of real films by about 2 eV either way. Silica's is 9.9 eV against a measured 8.9 (Afanas'ev and Stesmans, 2000), and MgO's barriers on GaN are 2.3 eV for holes and 0.1 for electrons, against a measured 1.2 and 2.8 (Supardan and colleagues, 2019)."], "quench_ps": 13.8, "partly_crystallised": false, "density_g_cm3": 5.737, "optical_permittivity_zz": 4.76, "gap_ev": {"r2scan": 2.294, "hse06": 3.042, "dielectric_dependent_pbe0": 3.485, "dielectric_dependent_pbe0_with_vibrations": 3.263}, "cations": {"La": {"anions_around": 5.969, "median_bond_angstrom": 2.472}, "Zr": {"anions_around": 5.125, "median_bond_angstrom": 2.114}}, "largest_force_left_ev_angstrom": 0.059, "structure_from_learned_potential": {"lattice_angstrom": [[12.049, 0.0, 0.0], [0.0, 12.049, 0.0], [0.0, 0.0, 12.049]], "sites_fractional": [["La", 0.1902, 0.3118, 0.3064], ["O", 0.6147, 0.3459, 0.1764], ["N", 0.1227, 0.1818, 0.1726], ["Zr", 0.8575, 0.5835, 0.0869], ["La", 0.9458, 0.2197, 0.4664], ["La", 0.6478, 0.5704, 0.8572], ["La", 0.1155, 0.0168, 0.2942], ["La", 0.8803, 0.0827, 0.7163], ["O", 0.4965, 0.7548, 0.3385], ["N", 0.5131, 0.8712, 0.0168], ["O", 0.8728, 0.5384, 0.2493], ["La", 0.1673, 0.5262, 0.632], ["N", 0.9423, 0.7172, 0.0451], ["Zr", 0.2793, 0.1838, 0.5343], ["N", 0.2609, 0.3374, 0.6291], ["La", 0.7231, 0.0154, 0.2836], ["La", 0.0927, 0.005, 0.9417], ["O", 0.3002, 0.2538, 0.8431], ["La", 0.9118, 0.3506, 0.8556], ["Zr", 0.2943, 0.5269, 0.1347], ["O", 0.696, 0.6057, 0.051], ["O", 0.7835, 0.4734, 0.746], ["Zr", 0.4958, 0.3922, 0.0781], ["O", 0.9204, 0.9955, 0.3464], ["Zr", 0.382, 0.7127, 0.666], ["La", 0.7475, 0.3859, 0.3235], ["O", 0.2581, 0.8664, 0.2654], ["O", 0.4039, 0.0631, 0.5562], ["La", 0.5836, 0.8597, 0.8139], ["La", 0.4309, 0.4241, 0.5096], ["La", 0.4152, 0.9304, 0.3814], ["O", 0.7267, 0.835, 0.2145], ["Zr", 0.1484, 0.2629, 0.7487], ["O", 0.3175, 0.8146, 0.5421], ["La", 0.4947, 0.2307, 0.2964], ["La", 0.3715, 0.0745, 0.8006], ["O", 0.3345, 0.5961, 0.5407], ["La", 0.8895, 0.5521, 0.5955], ["O", 0.3129, 0.431, 0.9959], ["N", 0.1422, 0.1457, 0.4417], ["La", 0.6682, 0.1918, 0.9553], ["O", 0.4808, 0.1938, 0.0423], ["O", 0.1409, 0.8204, 0.9166], ["O", 0.9936, 0.2415, 0.6688], ["O", 0.0033, 0.961, 0.104], ["La", 0.3765, 0.4364, 0.8098], ["La", 0.9232, 0.1742, 0.1328], ["O", 0.9094, 0.957, 0.8697], ["O", 0.0698, 0.1995, 0.8986], ["N", 0.0518, 0.6023, 0.4856], ["O", 0.3644, 0.8715, 0.7597], ["O", 0.3605, 0.3458, 0.1814], ["La", 0.6352, 0.7563, 0.4769], ["O", 0.4872, 0.6725, 0.8342], ["La", 0.1743, 0.9211, 0.6215], ["La", 0.5701, 0.7353, 0.1553], ["N", 0.1929, 0.5278, 0.2716], ["N", 0.3522, 0.2729, 0.4132], ["O", 0.7735, 0.1516, 0.5644], ["O", 0.5467, 0.757, 0.634], ["N", 0.2668, 0.6314, 0.7681], ["O", 0.5605, 0.0666, 0.803], ["O", 0.2288, 0.652, 0.0497], ["O", 0.5243, 0.4396, 0.6812], ["O", 0.7566, 0.0606, 0.0884], ["La", 0.6104, 0.0562, 0.5994], ["O", 0.1001, 0.424, 0.7953], ["La", 0.0839, 0.6146, 0.8959], ["La", 0.8753, 0.8036, 0.7411], ["O", 0.1232, 0.8723, 0.4498], ["La", 0.6903, 0.3346, 0.6275], ["N", 0.5955, 0.3356, 0.4404], ["La", 0.8227, 0.8754, 0.0329], ["O", 0.2015, 0.1008, 0.6952], ["O", 0.6194, 0.9414, 0.4458], ["O", 0.0369, 0.7196, 0.2923], ["La", 0.2326, 0.7124, 0.3967], ["O", 0.4596, 0.5538, 0.1353], ["O", 0.994, 0.6447, 0.7328], ["La", 0.3323, 0.7794, 0.9277], ["O", 0.0145, 0.3746, 0.3632], ["O", 0.8264, 0.2825, 0.0127], ["O", 0.8131, 0.7204, 0.5495], ["N", 0.3022, 0.0278, 0.9888], ["Zr", 0.4524, 0.0195, 0.0778], ["O", 0.8283, 0.3925, 0.5062], ["N", 0.4989, 0.0336, 0.2424], ["La", 0.1036, 0.7861, 0.1316], ["O", 0.7346, 0.7567, 0.8661], ["O", 0.7638, 0.2238, 0.7917], ["La", 0.2555, 0.2316, 0.0325], ["O", 0.9802, 0.9213, 0.6271], ["O", 0.728, 0.9369, 0.6892], ["Zr", 0.0288, 0.5425, 0.3306], ["O", 0.5517, 0.4025, 0.9234], ["O", 0.9428, 0.495, 0.9779], ["La", 0.9448, 0.8247, 0.4352], ["O", 0.8225, 0.212, 0.2958]]}, "structure_after_r2scan": {"lattice_angstrom": [[12.024, -0.007, -0.306], [-0.007, 11.908, -0.214], [-0.306, -0.214, 12.3]], "sites_fractional": [["La", 0.1854, 0.3126, 0.3005], ["O", 0.6113, 0.3468, 0.1869], ["N", 0.1203, 0.1775, 0.1604], ["Zr", 0.8573, 0.5785, 0.0788], ["La", 0.9413, 0.2084, 0.4626], ["La", 0.646, 0.562, 0.8469], ["La", 0.1097, 0.0134, 0.2965], ["La", 0.8865, 0.0829, 0.721], ["O", 0.5017, 0.7532, 0.3315], ["N", 0.5186, 0.8725, 0.0177], ["O", 0.8613, 0.5435, 0.2405], ["La", 0.1656, 0.5233, 0.6331], ["N", 0.9414, 0.7136, 0.0467], ["Zr", 0.286, 0.1918, 0.5283], ["N", 0.2682, 0.3393, 0.6377], ["La", 0.7143, 0.0201, 0.2833], ["La", 0.0879, 0.0047, 0.963], ["O", 0.2961, 0.2519, 0.8481], ["La", 0.9194, 0.3453, 0.8555], ["Zr", 0.299, 0.5254, 0.1368], ["O", 0.6974, 0.6088, 0.0413], ["O", 0.7904, 0.4735, 0.7385], ["Zr", 0.4966, 0.3856, 0.0786], ["O", 0.9206, 0.0119, 0.3583], ["Zr", 0.378, 0.7163, 0.6737], ["La", 0.7514, 0.3941, 0.3256], ["O", 0.248, 0.8633, 0.2758], ["O", 0.4183, 0.0763, 0.5272], ["La", 0.587, 0.8567, 0.817], ["La", 0.4353, 0.4379, 0.524], ["La", 0.4194, 0.9314, 0.373], ["O", 0.7344, 0.8388, 0.2135], ["Zr", 0.1519, 0.2569, 0.7404], ["O", 0.3137, 0.8194, 0.549], ["La", 0.4944, 0.2437, 0.3111], ["La", 0.3745, 0.0754, 0.8137], ["O", 0.325, 0.6002, 0.5469], ["La", 0.8922, 0.5534, 0.591], ["O", 0.3199, 0.4291, 0.9975], ["N", 0.1458, 0.1584, 0.4306], ["La", 0.6715, 0.1921, 0.9492], ["O", 0.4851, 0.196, 0.0333], ["O", 0.1374, 0.8199, 0.9258], ["O", 0.9981, 0.231, 0.6563], ["O", 0.0019, 0.9504, 0.1179], ["La", 0.3764, 0.4332, 0.8139], ["La", 0.9152, 0.1891, 0.15], ["O", 0.9071, 0.958, 0.8767], ["O", 0.066, 0.1844, 0.8728], ["N", 0.0511, 0.5863, 0.4783], ["O", 0.3597, 0.8741, 0.765], ["O", 0.3576, 0.3437, 0.1815], ["La", 0.6263, 0.7527, 0.4836], ["O", 0.4865, 0.6732, 0.8309], ["La", 0.1702, 0.9207, 0.6278], ["La", 0.5775, 0.7324, 0.1534], ["N", 0.1822, 0.5331, 0.2566], ["N", 0.3507, 0.2923, 0.4175], ["O", 0.7727, 0.146, 0.5637], ["O", 0.5418, 0.75, 0.6385], ["N", 0.2653, 0.6332, 0.7702], ["O", 0.5624, 0.0656, 0.8057], ["O", 0.2398, 0.6516, 0.0489], ["O", 0.5316, 0.4358, 0.6967], ["O", 0.7543, 0.0654, 0.0909], ["La", 0.6126, 0.052, 0.6032], ["O", 0.1018, 0.4183, 0.7918], ["La", 0.087, 0.6137, 0.8934], ["La", 0.8752, 0.8038, 0.7455], ["O", 0.1124, 0.8755, 0.4554], ["La", 0.7002, 0.3328, 0.6231], ["N", 0.5973, 0.3645, 0.4443], ["La", 0.8244, 0.8752, 0.0395], ["O", 0.222, 0.1029, 0.6788], ["O", 0.6212, 0.939, 0.4467], ["O", 0.0262, 0.7212, 0.2973], ["La", 0.222, 0.7139, 0.4056], ["O", 0.4643, 0.5514, 0.1423], ["O", 0.0012, 0.6461, 0.7283], ["La", 0.3314, 0.7839, 0.9313], ["O", 0.9935, 0.364, 0.3222], ["O", 0.8358, 0.2817, 0.0118], ["O", 0.8114, 0.7188, 0.5396], ["N", 0.3054, 0.0253, 0.9927], ["Zr", 0.4611, 0.0244, 0.0772], ["O", 0.8393, 0.3843, 0.5057], ["N", 0.4976, 0.0399, 0.2422], ["La", 0.1055, 0.7702, 0.1393], ["O", 0.7372, 0.7501, 0.8588], ["O", 0.7638, 0.2239, 0.7896], ["La", 0.2538, 0.2305, 0.0329], ["O", 0.9759, 0.9229, 0.6333], ["O", 0.7259, 0.9287, 0.6912], ["Zr", 0.0213, 0.5401, 0.32], ["O", 0.5576, 0.3986, 0.9321], ["O", 0.9494, 0.4925, 0.9734], ["La", 0.9324, 0.8304, 0.4313], ["O", 0.7984, 0.2087, 0.3023]]}, "run_times": ["r²SCAN and HSE06 on the channel's crystal in our DFT code (8 atoms): 8 s on 16 vCPUs (Intel Xeon).", "melt, quench and vibrations of the glass with PET-MAD, 6 runs (98 atoms): 1,315 to 2,232 s each on 4 vCPUs (AMD EPYC).", "r²SCAN relaxation of the glass in our DFT code, 6 runs (98 atoms): 118 to 573 s each on 16 vCPUs (AMD EPYC, Intel Xeon).", "levels of the glass in our DFT code, once with HSE06 and twice with dielectric-dependent PBE0, 6 runs (98 atoms): 279 to 689 s each on 16 vCPUs (AMD EPYC).", "melt and quench of the insulator on the channel with PET-MAD, 10 runs (265 atoms): 795 to 1,283 s each on 16 vCPUs (AMD EPYC, Intel Xeon).", "r²SCAN relaxation of the stack in our DFT code, 10 runs (361 atoms): 235 to 1,020 s each on 16 vCPUs (AMD EPYC, Intel Xeon)."]}